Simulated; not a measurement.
{"formula": "Ba2MnTaO6", "space_group": "I4/mmm", "property": "surface energy and band edges", "of": {"face": "(0 0 1)", "termination": "half a plane of Ba, with O at 0.18 Å beneath it as cut"}, "method": {"name": "r²SCAN+U (U = 1.7 eV on Mn) on a slab", "program": "dft", "known_error": "Magnets with a gap are untested, and on ten faces of other crystals ionisation energies were on average 0.8 eV too low in r²SCAN and 0.4 eV off in HSE06, and up to 1.7 and 1.1 too low. No slab in those tests had a U."}, "notes": ["The slab was started in the crystal's magnetic order, and no other was tried at the face.", "The moments are sizes, for each element's outermost atoms, however deep those lie. Each is within a sphere whose radius is about 0.4 of its atom's shortest bond, so a change in that bond at the face changes the value by that alone.", "The cut leaves half of one plane on each side, and a face that ends in a whole plane can have very different values.", "The cut breaks 38.4 Ba–O (2.80 to 2.92 Å) and 6.4 Mn–O (2.34 Å) bonds per nm², for the two new faces together.", "In the slab's middle, the orbitals that have a U started from the crystal's own filling. Near its faces they went on from a thinner slab's, which had started from that too. The free atoms were slightly shaken. The outer ions' other fillings weren't searched, and one may lie lower.", "The slab is bare and stoichiometric. A learned potential (PET-OMat) chose its cut and starting positions, from which r²SCAN+U relaxed it, with its middle held. A reconstruction may have been missed.", "The values leave out spin–orbit coupling.", "The remaining notes are on the crystal's structure and ground state.", "In our tests on oxides, the gap in r²SCAN with a U missed measured ones by 0.5 eV on average, and was about as often too wide as too narrow.", "r²SCAN+U can choose the wrong magnetic order, or give one to a crystal that really has none."], "caution": "The crystal's structure or ground state is in some doubt; see the notes after the results.", "values": {"surface_energy_J_per_m2": 1.11, "ionisation_energy_eV": 3.61, "electron_affinity_eV": 2.57, "gap_at_face_eV": 1.03, "tensile_surface_stress_averaged_over_directions_N_per_m": -0.2, "outer_atoms_move_out_from_slab_middle_A": {"Ba": -0.35}, "moment_within_spheres_of_topmost_atoms_μB": {"Mn": 3.19}, "their_moment_within_spheres_in_the_crystal_μB": {"Mn": 3.34}}, "structure": {"cell": {"a": 5.592, "c": 8.615}, "sites": [["Ba", "4d", 0, 0.5, 0.25], ["Mn", "2a", 0, 0, 0], ["Ta", "2b", 0, 0, 0.5], ["O", "4e", 0, 0, 0.2712], ["O", "8h", 0.2462, 0.2462, 0]], "relaxed_in": "r²SCAN+U (U = 1.7 eV on Mn)", "starting_structure": "a calculated one from the Materials Project", "slab": {"atoms": 100, "thickness_A": 21.5, "surface_cell": {"a": 7.91, "b": 7.91, "gamma": 90.0}}}, "ground_state": {"method": "r²SCAN+U", "program": "dft", "energy_above_hull_meV_per_atom": 2, "magnetic_order": "antiferromagnetic"}, "notes_on_the_results": {"notes": ["A calculation of the band edges in HSE06 failed.", "Another cut of this face gives 1.14 J/m², as the mean of its two sides.", "The remaining notes are on the crystal's structure and ground state.", "In rougher runs, whose k-points may differ, another magnetic order lies only 1.7 meV per Mn above the one that is given, and has a gap in r²SCAN+U that is about 0.8 eV wider."]}, "run_times": {"this_property": ["The learned potential PET-OMat, first guess at the structure, which DFT may not use (20 atoms): 18 s on 4 vCPUs (Intel Xeon).", "The learned potential PET-OMat, screening and relaxations of candidate slabs, 5 runs: from 48 s (at most 96 atoms, 1 face) to 5.9 min (at most 200 atoms, 4 faces) on 16 vCPUs, summing to 13 min.", "r²SCAN+U single point, 17 runs (spin-polarised): from 12 s (20 atoms, 5×5×5 k-mesh) to 6.7 min (60 atoms, 25 k-points, cell with vacuum) on 16 vCPUs, summing to 32 min.", "r²SCAN+U single point, 3 runs (20 atoms, spin-polarised): from 28 s (54 k-points) to 39 s (72 k-points) on 4 vCPUs (Intel Xeon), summing to 1.7 min.", "r²SCAN+U relaxation in a fixed cell, 14 runs (spin-polarised): from 36 s (20 atoms, 4×4×4 k-mesh, 5 steps) to 7.1 min (100 atoms, 12 k-points, cell with vacuum, 8 steps) on 16 vCPUs, summing to 33 min.", "r²SCAN+U single point with band energies, 4 runs (spin-polarised, cell with vacuum): from 4.4 min (60 atoms, 25 k-points, bands at 38 k-points) to 7.8 min (100 atoms, 16 k-points, bands at 20 k-points) on 16 vCPUs, summing to 25 min.", "r²SCAN+U single point with band energies (20 atoms, 32 k-points, bands at 1 k-point, spin-polarised): 17 s on 4 vCPUs (AMD EPYC).", "HSE06 single point (20 atoms, 32 k-points, spin-polarised): 24 s on 16 vCPUs (AMD EPYC).", "HSE06 single point (60 atoms, 9 k-points, spin-polarised, cell with vacuum): 2.0 h on 32 vCPUs (AMD EPYC).", "HSE06 single point (40 atoms, 9 k-points, spin-polarised, cell with vacuum): 59 min on 16 vCPUs (AMD EPYC).", "HSE06 single point, unfinished, 2 runs (60 atoms, spin-polarised, cell with vacuum): 5.0 h (6 k-points) and 20 h (4 k-points) on 16 vCPUs (AMD EPYC).", "Together these used 506 vCPU-hours.", "These runs were for 4 cuts of its faces together."]}}